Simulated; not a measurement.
{"formula": "Tl2PbO4", "space_group": "Fd-3m", "property": "electric field gradients and quadrupole couplings", "method": {"name": "r²SCAN", "program": "dft", "known_error": "In our tests on 74 crystals, 83 quadrupole couplings of various elements lay typically 10% from the measured ones, and within 25% four times in five, though small ones can be far off."}, "notes": ["The gradients are for atoms at rest. Vzz is the tensor's principal value of largest size. A coupling is the size of eQVzz/h, for the isotope's tabulated quadrupole moment Q (Stone, IAEA, INDC(NDS)-0833, 2021).", "Spin–orbit coupling is left out, which can move the gradients at and beside Tl and Pb. In our tests it moved some heavy elements' by next to nothing, and Bi's in Bi₂Se₃ by over half.", "We haven't compared a gradient at Tl with measurement, so the known error doesn't cover it.", "The remaining notes are on the crystal's structure and ground state.", "The gap in r²SCAN is typically 20 to 30% too narrow, by our tests."], "values": {"sites": {"Tl": {"Vzz_1e21_V_per_m2": -12.9, "asymmetry": 0.0}, "Pb": {"Vzz_1e21_V_per_m2": 0.0}, "O": {"Vzz_1e21_V_per_m2": -0.87, "asymmetry": 0.0, "Vzz_axis": "along ⟨111⟩ (towards a neighbouring Pb)", "isotope": "17O", "quadrupole_coupling_size_MHz": 0.54, "highest_NQR_line_MHz": 0.162}}}, "structure": {"origin_choice": 2, "cell": {"a": 9.766}, "sites": [["Tl", "16c", 0, 0, 0], ["Pb", "8b", 0.375, 0.375, 0.375], ["O", "32e", 0.2346, 0.2346, 0.2346]], "relaxed_in": "r²SCAN", "starting_structure": "a calculated one, made by putting other elements into a structure from the Materials Project or the Crystallography Open Database and relaxing it with the learned potential PET-OMat"}, "ground_state": {"method": "r²SCAN", "program": "dft", "energy_above_hull_meV_per_atom": 29, "magnetic_order": "none"}, "notes_on_the_results": {"notes": ["Among the atoms of O, Vzz lies along 4 different directions.", "By Löwdin's projections, O's p orbital along the axis of Vzz holds 1.63 electrons, and the two across it 1.64 each on average. These counts move charge from anions to cations, so they compare only between sites with like neighbours, and to about 0.03 electron. In our tests an imbalance of under 0.2 electron followed the gradient poorly."]}, "run_times": {"this_property": ["r²SCAN single point with electric field gradients (14 atoms, 6×6×6 k-mesh): 13 s on 4 vCPUs (Intel Xeon).", "r²SCAN single point (14 atoms, 6×6×6 k-mesh): 16 s on 4 vCPUs (Intel Xeon).", "Together these used 1.9 vCPU-minutes."]}}